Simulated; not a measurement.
{"material": "amorphous Ta₅₀Si₄₃Ti₇ oxide", "nominal_atomic_percent": {"O": 69.23, "Si": 13.23, "Ta": 15.38, "Ti": 2.15}, "how_its_cells_were_made": "The learned potential PET-MAD-S 1.6 cooled 6 melts of about 101 atoms (starting temperature 4200 to 4500 K) at 92 to 99 K/ps, with its pressure corrected to DFT's, to 45% of their starting temperature, and then to 300 K in a few ps. VASP, in r²SCAN+rVV10 without spin, then relaxed each glass's atoms and volume at 0 K. Springs kept the hot anions from pairing. So fast a quench leaves more disorder than a real glass has, and the composition may really crystallise or unmix.", "cells": 6, "density": {"method": "The volume that VASP's r²SCAN+rVV10 gave after the learned potential's quench.", "known_error": "It was 4% from the measured density (root mean square) in 45 oxide glasses and dense films.", "g_per_cm3": 5.17}, "thermal_conductivity": {"method": "Calculated by the harmonic theory of Allen and Feldman, in r²SCAN+rVV10 without spin, by our plane-wave PAW DFT code. That relaxed each cell's atoms again at its volume, to 0.003 eV/Å, and found its force constants by perturbation theory, at 500 eV and Γ. They were interpolated to 4×4×4 wavevectors, with the long-ranged forces of the Born charges. A mode's diffusivity sums its couplings to the others by the heat flux, and we gave that sum's delta function a Gaussian's standard deviation of 1.2 to 1.3 meV, which is four spacings of the lower half of the modes. The modes have Bose–Einstein statistics, and the structure is frozen at every temperature. Anharmonicity, the long free paths of sound waves, any electrons' heat and a film's interfaces are left out.", "known_error": "It usually reads low, and it failed its check on films. For about 55 bulk oxide glasses at room temperature, it gave a median 0.8 of the measured value, and 0.65 to 1.1 for eight in ten. About a quarter of those were measured as diffusivities, which we multiplied by our own heat capacities. For 19 oxide and nitride films the median was 0.8 too, but that range was 0.5 to 1.6, and it predicted the changes between one laboratory's films no better than assuming none. In–Zn and In–Ga–Zn oxides read 0.45 to 0.75, and no oxide of Hf or Zr could be checked. Other temperatures are nearly unchecked, and the cold values can be much lower still, as Si₃N₄'s was at 100 K.", "numerical_tests": "In tests on three to fourteen oxide cells each, other k-points, a higher cutoff or HSE06 moved the value at 300 K by under 2%. Twice the atoms moved Al₂O₃'s by 2%, and SiO₂'s by −1 ± 8%. VASP's force constants, with our own sum, agreed within 3% in two cells.", "cautions": ["Some of these results are doubtful; see the notes after them."], "at_300_k_w_per_m_k": 0.652, "its_standard_error_over_the_cells": 0.02, "by_cell_at_300_k_w_per_m_k": {"1": 0.61, "2": 0.645, "3": 0.641, "4": 0.736, "5": 0.67, "6": 0.608}, "thermal_diffusivity_at_300_k_mm2_per_s": 0.327, "by_temperature_w_per_m_k": {"100 K": 0.35, "150 K": 0.465, "200 K": 0.545, "250 K": 0.605, "300 K": 0.652, "400 K": 0.717, "500 K": 0.759, "600 K": 0.786}, "notes_on_the_results": {"cautions": ["In cell 4, some interpolated modes away from Γ are imaginary, and are left out."]}}, "minimum_thermal_conductivity": {"method": "Cahill and Pohl's formula, for comparison, with the speeds of sound from Voigt's averages of VASP's r²SCAN+rVV10 elastic constants. For those a learned potential proposed how the ions follow a strain.", "known_error": "For about 75 oxides and nitrides, the value at 300 K was a median 1.0 times the measured one, and 0.7 to 1.6 for eight in ten. Such cells' Young's moduli average about a fifth under the measured ones, so the speeds are probably a tenth low.", "longitudinal_and_transverse_speeds_km_per_s": [4.24, 2.51], "at_300_k_w_per_m_k": 0.82, "at_high_temperature_w_per_m_k": 0.88}, "thermodynamics": {"method": "Our harmonic sums over the same r²SCAN+rVV10 modes of our DFT code, at constant volume.", "known_error": "They weren't checked against measurements. They leave out anharmonicity, expansion, the glass transition and the configurational entropy.", "heat_capacity_j_per_g_k": {"100 K": 0.156, "150 K": 0.234, "200 K": 0.296, "250 K": 0.346, "300 K": 0.385, "400 K": 0.442, "500 K": 0.478, "600 K": 0.501}, "vibrational_entropy_at_300_k_j_per_k_and_mole_of_atoms": 17.7, "zero_point_energy_mev_per_atom": 85.1}, "vibrations": {"method": "Our sums over the same harmonic r²SCAN+rVV10 modes and Allen–Feldman diffusivities of our DFT code, with the cells pooled. A participation ratio is 1 where all atoms share a mode's energy equally.", "known_error": "They weren't checked against measurements. In four cells of various glasses, VASP's wavenumbers agreed within about 5 cm⁻¹ (root mean square). So small a cell describes the lowest band poorly, and overstates a localised mode's participation ratio.", "columns": ["per cent of the modes", "their mean diffusivity in mm²/s", "per cent of the conductivity at 300 K", "their mean participation ratio at Γ", "per cent of the infrared intensity at Γ, by the Born charges of every cell"], "by_wavenumber_per_cm": {"0 to 100": [9.1, 0.597, 24.4, 0.25, 0.3], "100 to 200": [14.7, 0.413, 26.3, 0.38, 2.1], "200 to 300": [14.7, 0.319, 18.9, 0.41, 6.5], "300 to 400": [13.7, 0.261, 12.9, 0.38, 9.3], "400 to 500": [10.3, 0.186, 6.0, 0.29, 8.0], "500 to 600": [7.7, 0.125, 2.5, 0.18, 7.8], "600 to 700": [7.1, 0.186, 2.8, 0.17, 13.1], "700 to 800": [5.1, 0.235, 2.0, 0.18, 14.2], "800 to 900": [4.6, 0.252, 1.6, 0.16, 13.9], "900 to 1000": [5.0, 0.25, 1.3, 0.17, 13.2], "1000 to 1100": [5.4, 0.236, 1.0, 0.16, 8.4], "1100 to 1200": [2.4, 0.176, 0.2, 0.08, 3.1], "1200 to 1300": [0.1, 0.089, 0.0, 0.02, 0.2]}}, "dielectric_response": {"method": "Perturbation theory in r²SCAN+rVV10 by our DFT code, on a shifted 2×2×2 mesh, with the ions' part from the harmonic modes at Γ. One soft mode can dominate that part in a cell, so these are medians over every cell.", "known_error": "These weren't themselves checked against measurements. In 356 oxide cells both constants were a median 2% above those of a method in VASP, whose static constant erred by about 25% against measured oxides. That one was 1.6 to 1.8 times too high for five of nine films with much La or Zr, and only 0.4 to 0.6 of the four highest measured constants, those of Nb₂O₅, SrTa₂O₆, LaLuO₃ and a bismuth borate.", "electronic_dielectric_constant": 3.35, "static_dielectric_constant": 10.3, "mean_born_charges_e": {"O": -2.12, "Si": 3.83, "Ta": 5.64, "Ti": 4.42}}, "run_times": ["r²SCAN+rVV10 relaxation, perturbation theory with a field and Allen–Feldman sums in our DFT code, 6 runs (97 to 104 atoms): 458 to 600 s each on 16 vCPUs (AMD EPYC)."]}